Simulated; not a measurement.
{"formula": "BaAg2SbCl8", "space_group": "P-1", "property": "relaxed structure and formation energy", "method": {"name": "r²SCAN+rVV10", "program": "our DFT code"}, "notes": ["The values with spin–orbit coupling rest on a further run, with no atom moved. All the others leave it out.", "The hull is built from a list of measured and predicted phases of these elements, in the same method. Most of those were relaxed by a learned potential and then loosely by DFT, which in a few left the potential's cell as it was.", "In our tests the cohesive energies of 22 transition metals missed by 0.4 eV per atom on average, and a compound carries its elements' errors in proportion.", "The states at the Fermi level are averaged over about 0.1 eV.", "A label such as Cl1 counts that element's sites, in the structure's order.", "The formation energy is relative to fcc Ag, bcc Ba, rhombohedral Sb and Cl₂ molecules.", "Our list of phases has no other structure of this formula, so none was compared."], "caution": "Some of these results are doubtful; see the notes after them.", "values": {"formation_energy_eV_per_atom": -1.304, "energy_above_hull_meV_per_atom": 100, "cohesive_energy_eV_per_atom": 3.12, "band_gap_eV": 0.0, "states_at_fermi_level_per_eV_per_atom": 0.28, "unenhanced_sommerfeld_coefficient_mJ_per_K2_per_mol_of_atoms": 0.67, "density_g_per_cm3": 3.77, "volume_Å3_per_atom": 27.82, "magnetic_order": "none", "formation_energy_with_spin_orbit_eV_per_atom": -1.3, "band_gap_with_spin_orbit_eV": 0.0, "states_at_fermi_level_with_spin_orbit_per_eV_per_atom": 0.28, "dimensions_of_bonding": 3, "is_polar": false, "nearest_neighbours_Å": {"Ag–Cl": 2.52, "Sb–Cl": 2.56, "Ba–Cl": 2.99}, "neighbours": {"Ag": "5 Cl at 2.52 to 2.79 Å", "Ba": "6 Cl (2 at 2.99, 2 at 3.11 and 2 at 3.13 Å) [BaCl₆ octahedron, angles 72 to 108°; 2 more Cl at 4.03 Å]", "Sb": "6 Cl (2 at 2.56, 2 at 2.57 and 2 at 2.60 Å) [SbCl₆ octahedron, angles 87 to 93°]", "Cl1 and Cl2": "1 Sb at 2.57 to 2.60 Å, 1 Ag at 2.66 to 2.68 Å (Sb–Cl–Ag 130 to 152°) and 1 Ba at 3.11 to 3.13 Å", "Cl3": "1 Ag at 2.54 Å and 1 Sb at 2.56 Å (Ag–Cl–Sb 124°)", "Cl4": "2 Ag at 2.52 and 2.79 Å and 1 Ba at 2.99 Å"}, "lowest_mixture_of_other_formulas": [{"formula": "AgSbCl6", "space_group": "P4_2/m", "share_of_atoms": 0.333, "formation_energy_eV_per_atom": -0.886, "structure_is_by_analogy": true}, {"formula": "AgCl", "space_group": "Fm-3m", "share_of_atoms": 0.25, "formation_energy_eV_per_atom": -0.673, "structure_is_from": "the Materials Project"}, {"formula": "BaCl2", "space_group": "Pnma", "share_of_atoms": 0.25, "formation_energy_eV_per_atom": -3.03, "structure_is_from": "the Materials Project"}, {"formula": "SbCl3", "space_group": "Pnma", "share_of_atoms": 0.167, "formation_energy_eV_per_atom": -1.099, "structure_is_from": "the Materials Project"}], "energy_above_that_mixture_meV_per_atom": 100}, "structure": {"cell": {"a": 6.156, "b": 6.378, "c": 8.63, "alpha": 80.95, "beta": 86.3, "gamma": 88.63}, "sites": [["Ag", "2i", 0.4772, 0.4777, 0.2418], ["Ba", "1a", 0, 0, 0], ["Sb", "1b", 0, 0, 0.5], ["Cl", "2i", 0.1429, 0.7359, 0.7328], ["Cl", "2i", 0.1896, 0.7734, 0.3093], ["Cl", "2i", 0.3292, 0.242, 0.4895], ["Cl", "2i", 0.398, 0.2611, 0.9949]], "relaxed_in": "r²SCAN+rVV10", "before_relaxation": {"source": "a calculated one from the Alexandria database", "space_group": "P-1", "cell": {"a": 6.506, "b": 6.555, "c": 8.851, "alpha": 82.17, "beta": 84.24, "gamma": 86.64}, "sites": [["Ag", "2i", 0.4687, 0.4686, 0.2327], ["Ba", "1a", 0, 0, 0], ["Sb", "1b", 0, 0, 0.5], ["Cl", "2i", 0.1786, 0.7709, 0.72], ["Cl", "2i", 0.1957, 0.7859, 0.2979], ["Cl", "2i", 0.2965, 0.2513, 0.4655], ["Cl", "2i", 0.3497, 0.2939, 0.9815]]}}, "repeats": [{"of": "relaxation and ground state", "report": ["VASP relaxed BaAg₂SbCl₈ again in r²SCAN+rVV10, from our DFT code's structure but with its own starting spins, with VASP's own PAW files and energies of the elements. Our DFT code's values are in brackets.", "It has space group P-1, with a = 6.163 Å (6.156 Å), b = 6.376 Å (6.378 Å), c = 8.624 Å (8.630 Å), α = 80.38° (80.95°), β = 86.10° (86.30°), γ = 88.83° (88.63°), and no atom shifted by more than 0.034 Å within the cell.", "Formation energy: −1.298 eV per atom (−1.304).", "Volume: 27.77 Å³ per atom (27.82).", "Gap: 0.00 eV (0.00)."], "run_times": {"this_calculation": ["The learned potential PET-OMat, finite-difference Hessian to precondition DFT's relaxation (12 atoms): 8 s on 4 vCPUs (Intel Xeon)."]}}], "notes_on_the_results": {"notes": ["DFT reaches this structure both by itself and after a learned potential has taken the relaxation's first steps. No distortion of lower symmetry was looked for, except any that an order of spins or orbitals brings, so the crystal may be unstable against one.", "Through its 5 Cl, Ag shares an edge with 1 Ag, and corners with 4 Ba and 3 Sb. Through its 6 Cl, Ba shares edges with 2 Sb, and corners with 8 Ag. Through its 6 Cl, Sb shares edges with 2 Ba, and corners with 6 Ag.", "No lower state came from starting with parallel or opposed spins.", "Its Fermi level lies about 0.4 eV below a gap of about 2.6 eV, with 1 hole between them for every 12 atoms.", "In our runs, under 1% of the halogen-rich crystals that began from a measured structure were metals without moments. So the real crystal may distort, split its valences or take moments, and have a gap, though HSE06 seldom opened one in such a metal's own structure."], "on_the_method": {"known_error": "On compounds with a large volume per atom in our tests, it missed measured formation enthalpies by 0.06 eV per atom and volumes by 1.7% on average. Its competing phases and elements may have used any of our builds. Put on one zero, their energies agreed within 0.13 meV per atom in nine of ten, but about one magnetic run in fifty ended in another state."}}, "run_times": {"relaxation_and_ground_state": ["The learned potential PET-MAD, first guess at the structure, which DFT may not use (12 atoms): 15 s on 4 vCPUs (AMD EPYC).", "Our DFT code, r²SCAN+rVV10 single point, 12 runs: from 5 s (12 atoms, 32 k-points, spin-polarised) to 35 s (24 atoms, 32 k-points, spin-polarised, light settings) on 16 vCPUs, summing to 3.4 min.", "Our DFT code, r²SCAN+rVV10 relaxation, 3 runs (12 atoms): from 12 s (120 k-points, 7 steps) to 20 s (48 k-points, 6 steps) on 16 vCPUs, summing to 45 s.", "Our DFT code, r²SCAN+rVV10 single point with band energies (12 atoms, 144 k-points, bands at 379 k-points): 13 s on 16 vCPUs (AMD EPYC).", "Our DFT code, r²SCAN+rVV10 single point with density of states (12 atoms, 64 k-points, 512-point k-mesh for the density of states): 23 s on 16 vCPUs (Intel Xeon).", "Our DFT code, r²SCAN+rVV10+SOC single point with density of states (12 atoms, 64 k-points, 512-point k-mesh for the density of states): 97 s on 16 vCPUs (Intel Xeon).", "Together these used 1.7 vCPU-hours."]}}